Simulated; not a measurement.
{"formula": "CdTe", "space_group": "F-43m", "property": "the gap in a hybrid that is tuned to an exact condition in this crystal", "method": {"name": "an optimally tuned hybrid, starting from the crystal as relaxed in r²SCAN+rVV10", "program": "Our DFT code; Quantum ESPRESSO 7.5 and the patched development version 8.0dev_s227 for the tuning; Wannier90 4.0.3", "run_in": "an optimally tuned hybrid with spin–orbit coupling", "in_general": "It is a PBE-based variant of Wing et al.'s hybrid (arXiv:2012.03278). Exact exchange has a share 1/ε∞ at long range. At short range it is tuned until removing an electron from a valence Wannier function costs its level's depth. Elements beyond Ni bring spin–orbit coupling. On 16 simple solids' measured cells, ours missed measured gaps by 0.13 eV on average, 0.4 at worst, allowing for omitted zero-point motion. Quantum ESPRESSO gives the energies, Wannier90 the function, pydefect the images' term and our DFT code the bands. Our own scripts find the share and the function's level and spread, and take spin–orbit coupling and off-mesh edges from a simpler hybrid.", "caveats": ["With r²SCAN's permittivity in place of a hybrid's, this version's gaps lay 0.1 eV under the published method's on average in 16 solids, and 0.3 eV under at most."]}, "notes": ["The crystal as relaxed in r²SCAN+rVV10 was calculated, with no atom moved, in a hybrid based on PBE whose share of exact exchange changes smoothly with the distance between electrons, from one value to another, and is half-way at 1.3 Å. That distance, set by a range parameter of 0.2 per bohr, is held fixed. Quantum ESPRESSO and Wannier90 tuned the share, and our DFT code gave the bands.", "The share at short range was tuned on a Wannier function of the topmost isolated valence bands (3 per formula unit), the one whose mean level was highest in a first trial. Its centre is at Te, and its spread is 3.55 Å²."], "values": {"band_gap_by_the_optimally_tuned_hybrid_in_eV": 1.61, "excess_of_the_least_direct_gap_over_the_band_gap_by_the_optimally_tuned_hybrid_in_eV": 0, "tuned_share_of_exact_exchange_at_short_range_in_%": 31.8, "spread_of_the_Wannier_function_that_it's_tuned_on_in_Å²": 3.55}, "structure": {"cell": {"a": 6.52}, "sites": [["Cd", "4a", 0, 0, 0], ["Te", "4c", 0.25, 0.25, 0.25]], "relaxed_in": "r²SCAN+rVV10", "starting_structure": "a measured one from the Crystallography Open Database"}, "notes_on_the_results": {"notes": ["At long range the share is 13.4%, the inverse of the electronic permittivity, which by perturbation theory in r²SCAN is 7.49.", "In exact theory, taking an electron out of the highest filled level costs just that level's depth. A solid's bands are too spread out to show whether a hybrid obeys this, so it is asked of the function. In a cell of 26 atoms, with 0.29 eV added for the hole's periodic images, taking the electron out cost 0.08 eV more than the depth at a share of 25%, and 0.01 eV more than the depth at a share of 31%. A straight line through those gives the tuned share, 31.8%. An error of a tenth in the images' term would move that by 2.3 points.", "Band gap in the tuned hybrid, with spin–orbit coupling: 1.61 eV, direct, at Γ. Without the coupling the band gap is 1.92 eV."]}, "run_times": {"this_calculation": ["Our DFT code, r²SCAN DFPT permittivity and Born charges with their ground state (2 atoms, 7×7×7 k-mesh, 10×10×10 non-uniform k-mesh for the field's response in a reduced basis): 59 s on 4 vCPUs (Intel Xeon).", "pydefect, image-charge correction: 2 s on 4 vCPUs (AMD EPYC).", "Our DFT code, PBE-based global hybrid single point (2 atoms, 6×6×6 k-mesh): 9 s on 16 vCPUs (AMD EPYC).", "Our DFT code, range-separated hybrid single point (2 atoms, 6×6×6 k-mesh): 5 s on 16 vCPUs (AMD EPYC).", "Our DFT code, r²SCAN+SOC single point with band energies (2 atoms, 5×5×5 k-mesh, with a search for the band edges over many further k-points): 11 s on 4 vCPUs (Intel Xeon).", "Our DFT code, PBE-based global hybrid+SOC single point (2 atoms, 6×6×6 k-mesh): 36 s on 16 vCPUs (AMD EPYC)."]}}